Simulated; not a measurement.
{"formula": "OsAs2", "space_group": "Pnnm", "property": "relaxed structure and ground state", "method": {"name": "BLYP", "program": "dft", "in_general": "The crystal is relaxed with density functional theory in a plane-wave PAW code, using BLYP, a GGA functional, with spin. DFT starts from a learned potential's guess (PET-MAD or PET-OMat) where that lies near the starting structure, and from the starting structure too where the guess goes far. A few collinear magnetic orders are tried wherever a moment survives, and the relaxation keeps the starting symmetry unless such an order lowers it. All this is at 0 K, for perfectly ordered crystals, without zero-point energy, spin–orbit coupling, a Hubbard U or long-range dispersion forces."}, "structure": {"cell": {"a": 5.542, "b": 6.352, "c": 3.145}, "sites": [["Os", "2a", 0, 0, 0], ["As", "4g", 0.1734, 0.3662, 0]], "relaxed_in": "BLYP", "starting_structure": "a measured one from the Crystallography Open Database", "before_relaxation": {"space_group": "Pnnm", "cell": {"a": 5.412, "b": 6.19, "c": 3.013}, "sites": [["Os", "2a", 0, 0, 0], ["As", "4g", 0.1701, 0.3671, 0]]}}, "values": {"volume_Å3_per_atom": 18.45, "density_g_per_cm3": 10.2, "formation_energy_eV_per_atom": -0.088, "band_gap_eV": 0.34, "least_direct_gap_eV": 0.67, "magnetic_order": "none"}, "measured": ["Measured at an unlisted temperature: a = 5.412 Å, b = 6.190 Å and c = 3.013 Å (Acta Chemica Scandinavica A 31, 253, 1977; COD 9009917). The relaxed volume is 9.7% larger. In the measured cell, the relaxed fractional coordinates put every atom within 0.02 Å of its measured place."], "notes_on_the_results": {"notes": ["Relaxed OsAs₂: space group Pnnm, 6 atoms in the primitive cell, 18.45 Å³ per atom, 10.20 g/cm³", "Neighbours: Os has 6 As (2 at 2.52 and 4 at 2.54 Å) and 2 Os at 3.15 Å [OsAs₆ octahedron, angles 76 to 104°]. As has 3 Os (1 at 2.52 and 2 at 2.54 Å) and 1 As at 2.57 Å.", "Formation energy: −0.088 eV per atom, from hcp Os (space group P6_3/mmc) and grey As (space group R-3m).", "Magnetism: no moments survive from a start with parallel spins.", "Band gap (BLYP): 0.34 eV, indirect, from a point near k = (0, 0.38, 0.19) to a point near k = (0.5, 0.5, 0.28). The least direct gap is 0.67 eV, at a point near k = (0.5, 0.5, 0.25). Here k is in the reciprocal axes of the conventional cell."]}, "run_times": {"this_calculation": ["The learned potential PET-MAD, first guess at the structure, which DFT may not use (6 atoms): 12 s on 4 vCPUs (AMD EPYC).", "BLYP single point, 3 runs (6 atoms): from 5 s (90 k-points, spin-polarised) to 6 s (360 k-points) on 4 vCPUs (AMD EPYC), summing to 17 s.", "BLYP relaxation (6 atoms, 168 k-points, 7 steps): 8 s on 4 vCPUs (AMD EPYC).", "BLYP single point with band energies, 3 runs (6 atoms, 192 k-points): from 4 s (bands at 13 k-points) to 8 s (bands at 212 k-points) on 4 vCPUs (AMD EPYC), summing to 17 s.", "Together these used 3.6 vCPU-minutes."]}}